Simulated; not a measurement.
{"formula": "Mg6MnS8", "space_group": "Fm-3m", "property": "orbital make-up of the electronic states", "method": {"name": "r²SCAN, with Löwdin's projections of the states", "program": "our DFT code", "known_error": "In our tests on 61 crystals, our DFT code and VASP agreed within 0.05 eV on a centre and 1 point on a share nine times in ten, but another choice of orbitals often changes a share by 10 to 60% of itself, and typically moves a centre by 0.1 eV, or by 0.3 for an early metal's d and 0.7 for a metal's p."}, "notes": ["Our DFT code projects the states on free atoms' orbitals, made orthogonal by Löwdin's method, and our own script averages over energy, so counts and shares are approximate.", "A shell's centre is the mean energy of the middle 80% of its filled states, over all its element's atoms, and its marks are the means around their 10% and 90% points. Its count includes its share of the bonds, so a formally empty shell has one too.", "Energies are from the valence-band top, and states are counted down to −12 eV, or −17 for S 3p. A shell may have gaps between its marks, so its centre is a mean and needn't be a level. Weight in a distant band can pull a mark far out, and the centre too.", "The shares of the highest filled and the lowest empty state are means over any states that are degenerate with them. Those within 0.3 eV can differ, since a flatter band nearby can outweigh that state.", "The rest of the states lies in shells that aren't named, such as most elements' outer s, or in no orbital, as between the atoms. Most metals' empty p shells aren't projected on, so their neighbours' counts and shares take in part of that weight.", "The remaining notes are on the crystal's structure and ground state.", "r²SCAN can choose the wrong magnetic order, or give one to a crystal that really has none."], "caution": "The crystal's structure or ground state is in some doubt; see the notes after the results.", "values": {"filled_shells": {"Mn 3d": {"electrons_per_atom": 5.3, "centre_eV": -3.07, "lower_mark_eV": -4.6, "upper_mark_eV": -1.7}, "S 3p": {"electrons_per_atom": 5.3, "centre_eV": -2.21, "lower_mark_eV": -4.2, "upper_mark_eV": -0.6}}, "shares_within_0.3_eV_of_the_valence_band_top_percent": {"S 3p": 98, "the rest": 2}, "shares_within_0.3_eV_of_the_conduction_band_bottom_percent": {"S 3p": 57, "Mn 3d": 36, "the rest": 6}, "shares_of_the_highest_filled_state_percent": {"S 3p": 98, "the rest": 2}, "shares_of_the_lowest_empty_state_percent": {"S 3p": 53, "Mn 3d": 40, "the rest": 7}}, "structure": {"cell": {"a": 10.321}, "sites": [["Mg", "24d", 0, 0.25, 0.25], ["Mn", "4a", 0, 0, 0], ["S", "8c", 0.25, 0.25, 0.25], ["S", "24e", 0.2322, 0, 0]], "relaxed_in": "r²SCAN", "starting_structure": "a calculated one, made by putting other elements into a structure from the Materials Project or the Crystallography Open Database and relaxing it with the learned potential PET-OMat"}, "ground_state": {"method": "r²SCAN", "program": "our DFT code", "energy_above_hull_meV_per_atom": 14, "magnetic_order": "antiferromagnetic"}, "notes_on_the_results": {"notes": ["The remaining notes are on the crystal's structure and ground state.", "Without a U, the gap in r²SCAN of a compound with moments on an open d shell can be several times too narrow."]}, "run_times": {"this_property": ["Our DFT code, r²SCAN single point with density of states (30 atoms, 48 k-points, 384-point k-mesh for the density of states, spin-polarised): 47 s on 16 vCPUs (AMD EPYC)."]}}